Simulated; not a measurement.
{"formula": "Tl2Pb(SeO4)2", "space_group": "R-3m", "property": "refractive index and optical absorption", "method": {"name": "r²SCAN+rVV10 by independent particles, moved to HSE06's gap, without excitons, local fields, phonons or spin–orbit coupling", "program": "dft", "known_error": "In our tests on 54 crystals with direct gaps over 1.2 eV, it missed the refractive index measured below the gap by 3% on average, while Abbe numbers were about a quarter too high, and absorption near the edge was often only half the measured."}, "notes": ["If p, d or f levels of Tl and Pb form a band edge, spin–orbit coupling mixes them, which can brighten a weak or forbidden transition, though not one that parity forbids.", "The onsets share the error of HSE06's gap. In our tests on 56 compounds of Tl, Pb or Bi, HSE06 without spin–orbit coupling missed the measured gap by 0.5 eV on average, and was usually too wide.", "Coordinates of k are in the reciprocal axes of the conventional cell.", "The remaining notes are on the crystal's structure and ground state.", "The gap in r²SCAN+rVV10 is typically 20 to 30% too narrow, by our tests.", "With spin–orbit coupling a gap in r²SCAN+rVV10 is usually too narrow, so it needn't be nearer the real one than the gap without."], "caution": "Some of these results are doubtful; see the notes after them.", "structure": {"cell": {"a": 5.724, "c": 21.971}, "sites": [["Tl", "6c", 0, 0, 0.2002], ["Pb", "3a", 0, 0, 0], ["Se", "6c", 0, 0, 0.3965], ["O", "6c", 0, 0, 0.3218], ["O", "18h", 0.157, 0.843, 0.5779]], "relaxed_in": "r²SCAN+rVV10", "starting_structure": "a calculated one from the Materials Cloud three-dimensional crystals database, as copied in the data set Massive Atomic Diversity"}, "values": {"refractive_index_at_long_wavelengths": 2.02, "electronic_permittivity": 4.09, "refractive_index_at_589_nm": 2.07, "refractive_index_at_589_nm_by_polarisation": {"across c": 2.06, "along c": 2.1}, "birefringence_at_long_wavelengths": 0.033, "birefringence_at_589_nm": 0.037, "abbe_number": 28, "onset_of_direct_absorption_at_1_per_μm_eV": 5.06, "onset_above_band_gap_eV": 0.2, "onset_of_direct_absorption_at_10_per_μm_eV": 5.14, "direct_absorption_at_589_nm_per_μm": 0, "efficiency_of_an_ideal_solar_cell_0.5_μm_thick_by_direct_absorption_percent": 0.0}, "ground_state": {"method": "r²SCAN+rVV10", "program": "dft", "energy_above_hull_meV_per_atom": 0, "magnetic_order": "none"}, "notes_on_the_results": {"notes": ["Every transition is moved up by 0.84 eV, which makes the least direct gap 5.06 eV, as in HSE06. The band gap in HSE06 is 4.86 eV, and without phonons nothing is absorbed between the two.", "The transition across r²SCAN+rVV10's least direct gap, at a point near k = (0.33, 0.31, 0.4), is weak: its Kane energy 2|p|²/m is 0.13 eV, as a mean over polarisations (0.04 across c and 0.31 along c). The first transition at that point whose mean Kane energy is 1 eV or more lies 0.32 eV higher. But absorption is strong just above that gap, so the transition across the least direct gap doesn't describe the edge.", "The polarisations' onsets lie close together: their spread, from where one reaches 1 per μm to where all do, is 0.02 eV.", "Up to 12 eV, the mean ε₂, smoothed, has peaks of 5.1 at 5.7 eV, 7.3 at 7.1 eV and 4.5 at 10.4 eV.", "Spin–orbit coupling, which is left out, narrows the least direct gap by 0.25 eV, and may move the onsets by as much."]}, "run_times": {"this_property": ["HSE06 single point with band energies (13 atoms, 25 k-points, bands at 9 k-points): 20 s on 16 vCPUs (AMD EPYC).", "r²SCAN+rVV10 single point with independent-particle optics, 2 runs (13 atoms, 108 k-points): 15 s (1 k-point for the optics, 25 empty bands) and 4.9 min (44 empty bands) on 4 vCPUs (AMD EPYC).", "Together these used 26 vCPU-minutes."]}}